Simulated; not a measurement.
{"material": "amorphous SiO₂/largely crystalline HfO₂ with an oxide layer of 75% Gd and 25% Ba", "family": "dipole layers between amorphous silica and largely crystalline hafnia", "design": {"dopant": "Ba", "codopant": "Gd", "share": 75}, "added_cations_1e14_per_cm2": {"Ba": 1.81, "Gd": 5.44}, "method": "Learned potentials made this structure. NEP89 quenched the two films, and PET-MAD relaxed them, and then, with every mass set to 25 u, melted the middle of the stack at 5000 K, held it at 3200 K for 4.5 ps, cooled it to 1400 K in 9 ps and then to 100 K, and relaxed it. r²SCAN in VASP at 420 eV (PAW, Γ point, dipole correction) then relaxed it for up to 12 steps, towards 0.12 eV/Å. Atoms tagged 0 stayed where the potentials put them, and those tagged 2 moved as one body. A threshold shift is the vacuum step of a blank, which is the same stack with a layer of HfO₂, less this stack's. The learned potential is poor for open 4f shells, so it melted Y in place of Gd, and only the DFT relaxation tells the two apart. There Gd is trivalent, with its 4f electrons held in the core, so their levels are left out of the gap. Our DFT code has no PAW file of Eu, Gd or Yb with 4f in the core, so VASP calculated these cells. The undoped ones are our DFT code's.", "check_against_measurements": "This method missed its check: for six elements, differences between mean shifts were 0.32 V off, where 0.25 was allowed and predicting no change gives 0.44. That supports a large change's direction, and not its size. The other quantities are unchecked. No measured shift was compared for Ba. Measured with Gd alone, in other stacks: about −0.35 V from a cap of unknown dose, though +0.11 V without the gate's silicon overlayer (Caraveo-Frescas et al., Applied Physics Letters, 2012).", "limits": "There is no silicon channel, gate metal or fixed charge, and the layer was put at the interface by hand. The potentials have no explicit long-range electrostatics. PET-MAD's energies favour large dipoles more than r²SCAN's do, so it probably exaggerates differences between layers. The slab's free faces can set its gap. The melt's height is fixed by an assumed volume for each oxide, which the added thickness mostly repeats.", "note": "This is one small glass. Its step scatters from glass to glass by 0.6 to 1.2 V, depending on the layer, so only the mean of many is a prediction. A state's shares are of its weight inside VASP's PAW spheres, and another division would give other shares.", "zero_of_the_shifts": "The blank only adds HfO₂ to HfO₂, which should shift nothing, yet its vacuum step lies 0.26 ± 0.05 V from that of the stack with no layer, for an unknown cause. So the zero of these shifts is unsure by about that much, and those from the blank were mostly more negative than the measured ones.", "threshold_shift_of_all_cells_V": {"mean": -0.857, "standard_error": 0.074, "cells": 128, "mean_from_the_stack_with_no_layer": -0.592}, "r2SCAN": {"vacuum_step_hafnia_less_silica_eV": 0.059, "slab_gap_eV": 3.828, "highest_filled_state_shares": {"Si": 0.0, "O": 0.9, "Hf": 0.06, "Ba": 0.0, "Gd": 0.03}, "lowest_empty_state_shares": {"Si": 0.33, "O": 0.6, "Hf": 0.01, "Ba": 0.02, "Gd": 0.05}, "threshold_shift_V": -2.151, "largest_force_left_eV_per_angstrom": 0.305, "dopants": {"Ba": {"effective_coordination_number": 5.57, "oxygen_bond_angstrom": 2.73, "share_of_its_oxygens_on_Si": 0.67, "share_of_its_oxygens_on_Hf": 0.58}, "Gd": {"effective_coordination_number": 5.26, "oxygen_bond_angstrom": 2.291, "share_of_its_oxygens_on_Si": 0.23, "share_of_its_oxygens_on_Hf": 0.73}}, "Si_O_Si_bridges": 44, "oxygens_on_one_Si": 8, "O_O_bonds": 0}, "structure_from_the_learned_potentials": {"cell_angstrom": [10.5, 10.5, 29.0], "elements": "Si O Si Si Si O O O O Si O O Si O O O O O Si O O Si O O Si Si O Si O Si O O O O Si O O Si O Si O O O Si Si O Si Si Si O Si O O O Si O O O O O O O O Si O O O O O Si O O O Hf Hf Hf Hf Hf Hf O Hf O Hf O O O O O Hf Hf O O O O Hf O O O Hf O O O O O Hf O O O O Hf Hf Hf Hf O O O O O O O O Hf O Hf O O O Hf O O O O Hf O O O O Hf O Hf O O Hf O Ba O O Gd O O O O Gd O Gd Gd Gd Ba O O O O Gd", "tags": "1111011000111011111000110010011000100100011110010011110001100100001101111212212111112121222112222111121212112122121122111121122111221122222212221111111111111111111", "positions_angstrom": [[1.722, 7.674, 12.312], [3.032, 7.926, 13.202], [6.661, 8.266, 11.171], [2.662, 7.928, 9.195], [8.864, 7.868, 6.201], [10.272, 2.006, 11.743], [6.709, 9.49, 12.193], [5.533, 2.681, 6.538], [7.373, 4.471, 5.898], [2.384, 2.802, 8.754], [1.385, 6.035, 12.252], [9.124, 3.8, 10.195], [5.301, 5.444, 11.568], [10.433, 10.126, 8.429], [3.322, 9.388, 8.986], [8.798, 1.225, 9.643], [8.254, 7.936, 10.68], [3.341, 1.688, 9.393], [7.685, 7.476, 9.171], [9.747, 3.645, 5.25], [7.304, 3.575, 8.342], [9.928, 2.061, 5.63], [5.802, 7.002, 11.817], [2.425, 5.036, 14.505], [4.35, 5.27, 8.658], [6.373, 3.944, 7.049], [0.335, 8.306, 12.833], [0.784, 9.171, 7.417], [3.167, 4.187, 8.539], [6.413, 2.897, 12.633], [1.75, 3.584, 12.426], [6.188, 0.344, 5.52], [8.029, 0.079, 7.365], [1.421, 7.861, 8.103], [1.324, 2.437, 11.403], [2.064, 2.247, 7.291], [4.922, 0.519, 7.872], [3.98, 0.995, 12.144], [10.311, 8.581, 6.28], [8.949, 4.845, 6.031], [3.718, 6.763, 8.738], [6.472, 4.51, 12.19], [8.695, 9.868, 14.174], [8.501, 4.501, 8.868], [4.1, 0.265, 9.272], [1.906, 10.106, 6.734], [2.13, 1.106, 6.157], [8.929, 2.281, 10.84], [5.07, 1.144, 6.372], [5.334, 5.141, 7.39], [7.264, 9.249, 13.776], [5.974, 9.493, 14.724], [4.956, 2.327, 12.165], [7.846, 5.878, 9.396], [7.746, 10.481, 5.759], [3.649, 1.097, 5.574], [9.071, 6.394, 5.526], [5.182, 5.044, 10.02], [2.085, 7.883, 10.693], [9.815, 1.931, 7.259], [0.899, 1.515, 5.159], [7.594, 7.633, 13.792], [9.45, 4.824, 7.588], [9.256, 0.728, 8.198], [8.181, 7.773, 7.686], [7.981, 8.925, 5.32], [3.914, 5.232, 12.339], [7.614, 2.233, 11.73], [8.751, 1.072, 5.042], [2.406, 4.978, 12.939], [6.238, 8.194, 9.551], [1.216, 2.942, 9.855], [0.692, 8.659, 15.645], [7.114, 9.096, 23.529], [3.708, 4.927, 19.846], [8.864, 6.512, 22.43], [5.362, 1.261, 22.427], [1.875, 1.854, 17.849], [5.362, 6.51, 22.431], [8.526, 8.147, 16.645], [7.046, 5.078, 19.78], [10.09, 5.9, 18.071], [8.911, 2.541, 18.371], [5.041, 2.752, 16.515], [1.861, 10.391, 23.898], [8.738, 3.839, 19.918], [0.117, 5.104, 21.951], [1.885, 0.626, 20.005], [0.113, 9.099, 23.53], [1.862, 6.511, 22.434], [0.11, 10.353, 21.946], [0.448, 3.371, 18.693], [2.22, 0.388, 16.42], [3.611, 10.348, 21.943], [0.113, 3.847, 23.532], [7.114, 2.374, 22.14], [1.86, 2.697, 23.955], [6.941, 3.773, 18.128], [8.978, 7.528, 18.448], [4.229, 5.627, 18.097], [5.303, 6.332, 20.328], [8.864, 7.948, 23.957], [8.899, 6.349, 20.33], [5.362, 10.389, 23.9], [7.142, 10.461, 19.847], [0.114, 7.629, 22.139], [1.789, 3.12, 16.349], [7.149, 1.234, 18.296], [8.861, 10.39, 23.904], [3.798, 10.151, 19.76], [8.864, 1.261, 22.429], [3.613, 9.097, 23.528], [10.477, 10.261, 19.676], [1.863, 7.951, 23.958], [3.287, 3.207, 18.749], [7.161, 6.546, 18.363], [7.115, 10.347, 21.944], [3.612, 7.623, 22.142], [5.661, 9.192, 19.435], [8.647, 9.137, 19.657], [1.858, 5.798, 20.246], [5.342, 2.44, 18.572], [0.112, 2.381, 22.137], [9.465, 7.978, 14.958], [4.039, 0.791, 18.122], [7.114, 7.624, 22.14], [8.86, 5.139, 23.901], [1.973, 8.214, 17.118], [8.929, 1.099, 20.298], [9.672, 5.986, 14.792], [5.363, 2.697, 23.954], [3.609, 5.096, 21.948], [0.009, 4.981, 19.809], [5.365, 1.089, 20.33], [7.11, 5.098, 21.946], [3.612, 2.374, 22.14], [5.361, 5.138, 23.904], [3.611, 3.845, 23.531], [8.864, 2.698, 23.957], [1.86, 1.263, 22.426], [2.35, 1.237, 11.737], [5.363, 7.948, 23.954], [7.113, 3.845, 23.529], [1.863, 5.14, 23.91], [0.863, 0.279, 14.204], [9.02, 3.385, 16.56], [0.411, 8.626, 18.546], [3.547, 4.566, 16.338], [3.162, 8.529, 18.857], [10.398, 0.986, 18.096], [3.963, 8.484, 16.282], [5.364, 5.678, 15.468], [4.337, 0.33, 15.808], [3.814, 0.461, 13.643], [0.294, 4.804, 16.273], [4.773, 7.528, 14.438], [6.879, 4.057, 15.921], [9.174, 5.928, 12.305], [5.423, 3.779, 20.116], [6.765, 2.81, 14.16], [1.957, 6.298, 16.835], [4.581, 0.123, 10.846], [5.178, 7.509, 18.14]]}, "structure_after_r2SCAN": {"cell_angstrom": [10.5, 10.5, 29.0], "elements": "Si O Si Si Si O O O O Si O O Si O O O O O Si O O Si O O Si Si O Si O Si O O O O Si O O Si O Si O O O Si Si O Si Si Si O Si O O O Si O O O O O O O O Si O O O O O Si O O O Hf Hf Hf Hf Hf Hf O Hf O Hf O O O O O Hf Hf O O O O Hf O O O Hf O O O O O Hf O O O O Hf Hf Hf Hf O O O O O O O O Hf O Hf O O O Hf O O O O Hf O O O O Hf O Hf O O Hf O Ba O O Gd O O O O Gd O Gd Gd Gd Ba O O O O Gd", "tags": "1111011000111011111000110010011000100100011110010011110001100100001101111212212111112121222112222111121212112122121122111121122111221122222212221111111111111111111", "positions_angstrom": [[1.81, 7.605, 12.264], [3.134, 7.839, 13.119], [6.784, 8.247, 11.2], [2.675, 7.939, 9.178], [8.864, 7.868, 6.201], [10.322, 1.976, 11.754], [6.83, 9.505, 12.179], [5.533, 2.681, 6.538], [7.373, 4.471, 5.898], [2.384, 2.802, 8.754], [1.539, 5.953, 12.128], [9.162, 3.76, 10.174], [5.394, 5.415, 11.564], [10.433, 10.126, 8.429], [3.327, 9.401, 8.972], [8.82, 1.208, 9.642], [8.357, 7.931, 10.646], [3.364, 1.694, 9.382], [7.718, 7.464, 9.175], [9.747, 3.645, 5.25], [7.304, 3.575, 8.342], [9.928, 2.061, 5.63], [5.913, 6.968, 11.824], [2.45, 4.962, 14.474], [4.35, 5.27, 8.658], [6.373, 3.944, 7.049], [0.374, 8.1, 12.791], [0.784, 9.171, 7.417], [3.167, 4.187, 8.539], [6.501, 2.87, 12.622], [1.846, 3.517, 12.417], [6.188, 0.344, 5.52], [8.029, 0.079, 7.365], [1.421, 7.861, 8.103], [1.386, 2.362, 11.424], [2.064, 2.247, 7.291], [4.922, 0.519, 7.872], [4.057, 0.964, 12.151], [10.311, 8.581, 6.28], [8.949, 4.845, 6.031], [3.718, 6.763, 8.738], [6.571, 4.464, 12.128], [8.943, 9.897, 14.107], [8.514, 4.481, 8.877], [4.117, 0.266, 9.276], [1.906, 10.106, 6.734], [2.13, 1.106, 6.157], [8.985, 2.247, 10.849], [5.07, 1.144, 6.372], [5.334, 5.141, 7.39], [7.515, 9.268, 13.728], [6.258, 9.506, 14.708], [5.027, 2.309, 12.182], [7.882, 5.865, 9.4], [7.746, 10.481, 5.759], [3.649, 1.097, 5.574], [9.071, 6.394, 5.526], [5.192, 5.053, 10.012], [2.095, 7.906, 10.663], [9.815, 1.931, 7.259], [0.899, 1.515, 5.159], [7.85, 7.656, 13.644], [9.45, 4.824, 7.588], [9.256, 0.728, 8.198], [8.181, 7.773, 7.686], [7.981, 8.925, 5.32], [4.044, 5.163, 12.384], [7.66, 2.171, 11.705], [8.751, 1.072, 5.042], [2.509, 4.919, 12.906], [6.29, 8.18, 9.591], [1.239, 2.896, 9.876], [0.962, 8.728, 15.482], [7.457, 9.075, 23.374], [4.051, 4.946, 19.722], [9.207, 6.491, 22.275], [5.704, 1.239, 22.273], [2.209, 1.851, 17.872], [5.705, 6.488, 22.276], [8.89, 8.123, 16.493], [7.391, 5.086, 19.65], [10.421, 5.888, 17.942], [9.224, 2.524, 18.267], [5.373, 2.812, 16.452], [2.204, 10.37, 23.744], [9.088, 3.848, 19.788], [0.46, 5.082, 21.796], [2.202, 0.629, 19.863], [0.456, 9.078, 23.375], [2.205, 6.489, 22.28], [0.452, 10.332, 21.791], [0.798, 3.35, 18.601], [2.482, 0.198, 16.567], [3.954, 10.327, 21.789], [0.456, 3.825, 23.377], [7.457, 2.352, 21.985], [2.203, 2.676, 23.8], [7.31, 3.763, 18.029], [9.31, 7.518, 18.287], [4.562, 5.628, 17.97], [5.653, 6.33, 20.177], [9.207, 7.926, 23.802], [9.238, 6.351, 20.181], [5.705, 10.368, 23.746], [7.47, 10.448, 19.709], [0.457, 7.608, 21.985], [2.07, 2.925, 16.224], [7.475, 1.24, 18.18], [9.204, 10.368, 23.75], [4.141, 10.145, 19.635], [9.207, 1.24, 22.275], [3.956, 9.075, 23.373], [10.781, 10.246, 19.54], [2.205, 7.929, 23.804], [3.597, 3.253, 18.629], [7.509, 6.513, 18.201], [7.458, 10.325, 21.789], [3.955, 7.601, 21.988], [5.982, 9.223, 19.241], [8.966, 9.139, 19.476], [2.198, 5.796, 20.102], [5.695, 2.452, 18.468], [0.455, 2.36, 21.982], [9.799, 7.982, 14.758], [4.343, 0.86, 18.049], [7.456, 7.602, 21.986], [9.202, 5.118, 23.747], [2.25, 8.33, 16.98], [9.253, 1.09, 20.151], [9.881, 5.953, 14.674], [5.706, 2.676, 23.799], [3.952, 5.075, 21.793], [0.345, 4.981, 19.678], [5.712, 1.086, 20.195], [7.453, 5.076, 21.791], [3.955, 2.352, 21.986], [5.704, 5.117, 23.749], [3.954, 3.824, 23.377], [9.207, 2.676, 23.802], [2.203, 1.241, 22.271], [2.43, 1.182, 11.749], [5.706, 7.927, 23.8], [7.456, 3.824, 23.375], [2.205, 5.119, 23.756], [0.783, 0.732, 14.762], [9.364, 3.297, 16.42], [0.723, 8.633, 18.418], [3.817, 4.548, 16.249], [3.485, 8.57, 18.708], [10.702, 0.976, 17.963], [4.235, 8.522, 16.147], [5.563, 5.694, 15.295], [4.616, 0.295, 15.768], [3.966, 0.4, 13.636], [0.607, 4.815, 16.128], [4.974, 7.567, 14.293], [7.191, 4.132, 15.831], [9.302, 5.884, 12.221], [5.759, 3.793, 19.978], [6.94, 2.78, 14.126], [2.274, 6.39, 16.704], [4.646, 0.126, 10.825], [5.514, 7.527, 17.909]]}, "run_times": ["melt and quench of 2 cells with the learned potential PET-MAD, 64 runs (163 atoms): 2,073 to 5,103 s each on 4 vCPUs (AMD EPYC, Intel Xeon).", "r²SCAN relaxation in VASP, 128 runs (163 atoms): 1,079 to 4,768 s each on 16 vCPUs (AMD EPYC, Intel Xeon).", "HSE06 single point in VASP, 4 runs (163 atoms): 1,829 to 2,457 s each on 16 vCPUs (AMD EPYC, Intel Xeon)."]}